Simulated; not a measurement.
{"formula": "Ti4Ru3Cu", "space_group": "Pmmm", "property": "relaxed structure and formation energy", "method": {"name": "r²SCAN", "program": "dft", "known_error": "On alloys and other crystals with few anions or none in our tests, it missed measured formation enthalpies by 0.05 eV per atom and volumes by 1.5% on average. Its competing phases and elements may have used any of our builds. Put on one zero, their energies agreed within 0.13 meV per atom in nine of ten, but about one magnetic run in fifty ended in another state."}, "notes": ["A learned potential took the relaxation's first steps, and DFT finished it. No distortion of lower symmetry was looked for, except any that an order of spins or orbitals brings, so the crystal may be unstable against one.", "The hull is built from a list of measured and predicted phases of these elements, in the same method. Most of those were relaxed by a learned potential and then loosely by DFT, which in a few left the potential's cell as it was.", "In our tests the cohesive energies of 22 transition metals missed by 0.4 eV per atom on average, and a compound carries its elements' errors in proportion.", "The states at the Fermi level are averaged over about 0.1 eV.", "A label such as Ti1 counts that element's sites, in the structure's order.", "The formation energy is relative to ω-Ti (lower in r²SCAN than its usual form), hcp Ru and fcc Cu.", "Our list of phases has no other structure of this formula, so none was compared."], "values": {"formation_energy_eV_per_atom": -0.622, "energy_above_hull_meV_per_atom": 43, "cohesive_energy_eV_per_atom": 5.81, "band_gap_eV": 0.0, "states_at_fermi_level_per_eV_per_atom": 0.62, "unenhanced_sommerfeld_coefficient_mJ_per_K2_per_mol_of_atoms": 1.46, "density_g_per_cm3": 8.06, "volume_Å3_per_atom": 14.37, "magnetic_order": "none", "dimensions_of_bonding": 3, "is_polar": false, "nearest_neighbours_Å": {"Ti–Ru": 2.64, "Ti–Cu": 2.65}, "neighbours": {"Ti1": "8 Ru (4 at 2.65 and 4 at 2.67 Å) and 6 Ti (4 at 3.06 and 2 at 3.07 Å)", "Ti2": "4 Ru at 2.64 Å, 4 Cu at 2.65 Å and 6 Ti (4 at 3.06 and 2 at 3.07 Å)", "Ti3": "6 Ru at 2.65 Å, 2 Cu at 2.66 Å and 6 Ti (4 at 3.06 and 2 at 3.07 Å)", "Ru1": "8 Ti at 2.65 Å and 6 Ru at 3.07 Å", "Ru2": "8 Ti (2 at 2.64, 4 at 2.65 and 2 at 2.67 Å), 2 Cu at 3.05 Å and 4 Ru at 3.07 Å", "Cu": "8 Ti (4 at 2.65 and 4 at 2.66 Å), 4 Ru at 3.05 Å and 2 Cu at 3.07 Å"}, "lowest_mixture_of_other_formulas": [{"formula": "TiRu", "space_group": "Pm-3m", "share_of_atoms": 0.75, "formation_energy_eV_per_atom": -0.839, "structure_is_from": "the Materials Project"}, {"formula": "TiCu", "space_group": "P4/nmm", "share_of_atoms": 0.25, "formation_energy_eV_per_atom": -0.143, "structure_is_from": "the Materials Project"}], "energy_above_that_mixture_meV_per_atom": 43}, "structure": {"cell": {"a": 3.07, "b": 4.323, "c": 8.663}, "sites": [["Ti", "1a", 0, 0, 0], ["Ti", "1c", 0, 0, 0.5], ["Ti", "2r", 0, 0.5, 0.2495], ["Ru", "1f", 0.5, 0.5, 0], ["Ru", "2s", 0.5, 0, 0.2515], ["Cu", "1h", 0.5, 0.5, 0.5]], "relaxed_in": "r²SCAN", "before_relaxation": {"source": "a calculated one from the Alexandria database", "space_group": "Pmmm", "cell": {"a": 3.084, "b": 4.357, "c": 8.725}, "sites": [["Ti", "1a", 0, 0, 0], ["Ti", "1c", 0, 0, 0.5], ["Ti", "2r", 0, 0.5, 0.249], ["Ru", "1f", 0.5, 0.5, 0], ["Ru", "2s", 0.5, 0, 0.2514], ["Cu", "1h", 0.5, 0.5, 0.5]]}}, "notes_on_the_results": {"notes": ["No lower state came from starting with parallel or opposed spins."]}, "run_times": {"relaxation_and_ground_state": ["The learned potential PET-MAD, first guess at the structure, which DFT may not use (8 atoms): 14 s on 4 vCPUs (AMD EPYC).", "r²SCAN single point, 10 runs: from 12 s (8 atoms, 288 k-points, light settings) to 53 s (16 atoms, 128 k-points, spin-polarised, light settings) on 4 vCPUs (Intel Xeon), summing to 4.9 min.", "r²SCAN single point, 2 runs (16 atoms, 144 k-points, spin-polarised, light settings): 7 to 9 s each on 16 vCPUs (AMD EPYC).", "r²SCAN relaxation, 2 runs (8 atoms): 9 s (324 k-points, 6 steps) and 11 s (704 k-points, 4 steps) on 16 vCPUs.", "r²SCAN single point with band energies (8 atoms, 420 k-points, bands at 336 k-points): 6 s on 16 vCPUs (AMD EPYC).", "Together these used 32 vCPU-minutes."]}}